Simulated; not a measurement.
{"formula": "FeCo14Ge", "space_group": "P4/mmm", "property": "relaxed structure and formation energy", "method": {"name": "r²SCAN", "program": "dft", "known_error": "On magnetic metals in our tests, it missed measured formation enthalpies by 0.08 eV per atom and volumes by 2% on average. Its competing phases and elements may have used any of our builds. Put on one zero, their energies agreed within 0.13 meV per atom in nine of ten, but about one magnetic run in fifty ended in another state."}, "notes": ["A learned potential took the relaxation's first steps, and DFT finished it. No distortion of lower symmetry was looked for, except any that an order of spins or orbitals brings, so the crystal may be unstable against one.", "The hull is built from a list of measured and predicted phases of these elements, in the same method. Most of those were relaxed by a learned potential and then loosely by DFT, which in a few left the potential's cell as it was.", "In our tests the cohesive energies of 22 transition metals missed by 0.4 eV per atom on average, and a compound carries its elements' errors in proportion.", "The states at the Fermi level are averaged over about 0.1 eV.", "A label such as Co1 counts that element's sites, in the structure's order.", "The formation energy is relative to ferromagnetic bcc Fe, ferromagnetic fcc Co (lower in r²SCAN than its usual form) and diamond Ge.", "Our list of phases has no other structure of this formula, so none was compared.", "r²SCAN puts the magnetic metals Cr, Fe and Co too low in energy beside many of their compounds, so one that has been made can seem unstable, most of all where that element is among its competing phases. In our tests, the formation energies of CoSb, Co₂P, Zr₂Co, HfCo₂, FeGe, FeSi and Cr₃Si lay about 0.1 to 0.2 eV per atom above measured ones, but those of Pt's alloys with Cr or Fe (CrPt₃, FePt, FePt₃ and Fe₃Pt) lay about as far below.", "r²SCAN can give a metal moments that are too large, or that the real one lacks, and can choose the wrong order."], "values": {"formation_energy_eV_per_atom": 0.016, "energy_above_hull_meV_per_atom": 67, "cohesive_energy_eV_per_atom": 4.65, "band_gap_eV": 0.0, "states_at_fermi_level_per_eV_per_atom": 0.67, "unenhanced_sommerfeld_coefficient_mJ_per_K2_per_mol_of_atoms": 1.58, "density_g_per_cm3": 8.95, "volume_Å3_per_atom": 11.06, "magnetic_order": "ferromagnetic", "kind_of_order_is_decided_in_this_method": true, "net_moment_μB_per_formula_unit": 27.71, "dimensions_of_bonding": 3, "is_polar": false, "nearest_neighbours_Å": {"Co–Co": 2.46, "Co–Ge": 2.49, "Fe–Co": 2.49}, "neighbours": {"Fe": "12 Co (4 at 2.49 and 8 at 2.54 Å) [cuboctahedron]", "Co1, Co2 and Co3": "12 Co at 2.46 to 2.49 Å [cuboctahedron]", "Co4": "2 Fe at 2.49 Å, 2 Ge at 2.49 Å and 8 Co at 2.54 Å [cuboctahedron]", "Co5": "10 Co at 2.46 to 2.54 Å, 1 Fe at 2.54 Å and 1 Ge at 2.55 Å [cuboctahedron]", "Ge": "12 Co (4 at 2.49 and 8 at 2.55 Å) [cuboctahedron]"}, "shortest_distances_of_other_pairs_Å": {"Fe–Ge": 3.52}, "lowest_mixture_of_other_formulas": [{"formula": "Co", "share_of_atoms": 0.75}, {"formula": "Co2FeGe", "space_group": "Fm-3m", "share_of_atoms": 0.25, "formation_energy_eV_per_atom": -0.205, "structure_is_from": "the Materials Project"}], "energy_above_that_mixture_meV_per_atom": 67}, "structure": {"cell": {"a": 4.979, "c": 7.136}, "sites": [["Fe", "1a", 0, 0, 0], ["Co", "1b", 0, 0, 0.5], ["Co", "1d", 0.5, 0.5, 0.5], ["Co", "2e", 0, 0.5, 0.5], ["Co", "2f", 0, 0.5, 0], ["Co", "8r", 0.2486, 0.2486, 0.257], ["Ge", "1c", 0.5, 0.5, 0]], "relaxed_in": "r²SCAN", "before_relaxation": {"source": "a calculated one from the Alexandria database", "space_group": "P4/mmm", "cell": {"a": 4.985, "c": 7.123}, "sites": [["Fe", "1a", 0, 0, 0], ["Co", "1b", 0, 0, 0.5], ["Co", "1d", 0.5, 0.5, 0.5], ["Co", "2e", 0, 0.5, 0.5], ["Co", "2f", 0, 0.5, 0], ["Co", "8r", 0.2477, 0.2477, 0.2562], ["Ge", "1c", 0.5, 0.5, 0]]}}, "notes_on_the_results": {"notes": ["The relaxed crystal is itself among the listed phases, one from Alexandria."]}, "run_times": {"relaxation_and_ground_state": ["The learned potential PET-OMat, first guess at the structure, which DFT may not use (16 atoms): 10 s on 4 vCPUs (Intel Xeon).", "r²SCAN single point, 16 runs (16 atoms): from 11 s (256 k-points, light settings) to 2.1 min (1,210 k-points, spin-polarised) on 4 vCPUs, summing to 13 min.", "r²SCAN single point (16 atoms, 256 k-points, spin-polarised, light settings): 20 s on 16 vCPUs (AMD EPYC).", "r²SCAN relaxation (16 atoms, 216 k-points, spin-polarised, 5 steps): 40 s on 4 vCPUs (Intel Xeon 6975P-C).", "r²SCAN relaxation (16 atoms, 1,210 k-points, spin-polarised, 4 steps): 60 s on 16 vCPUs (AMD EPYC).", "r²SCAN single point, with its SCF unconverged, 12 runs (16 atoms, 256 k-points, spin-polarised, light settings): 4.4 to 11 min each on 4 vCPUs, summing to 73 min.", "r²SCAN single point, 2 runs (16 atoms, 256 k-points, spin-polarised, light settings): 82 to 99 s each on one H100 GPU.", "r²SCAN single point, 13 runs (16 atoms, spin-polarised): from 90 s to 9.2 min (both of those: 256 k-points, light settings) on 16 vCPUs (AMD EPYC), summing to 49 min.", "r²SCAN single point, 4 runs (16 atoms, 256 k-points, spin-polarised, light settings): 79 s to 4.0 min each on 4 vCPUs, summing to 9.6 min.", "r²SCAN relaxation, 3 runs (16 atoms, 216 k-points, spin-polarised): from 1.8 min (2 steps) to 19 min (9 steps) on 4 vCPUs, summing to 27 min.", "r²SCAN single point with band energies (16 atoms, 1,210 k-points, bands at 144 k-points, spin-polarised): 2.5 min on 4 vCPUs (AMD EPYC 9R45).", "Together these used 22 vCPU-hours and 3.0 min of an H100."]}}